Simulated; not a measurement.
{"material": "amorphous Hf₆₀Al₄₀ oxide", "nominal_atomic_percent": {"Al": 14.29, "Hf": 21.43, "O": 64.29}, "how_its_cells_were_made": "The learned potential PET-MAD-S 1.6 cooled 6 melts of about 98 atoms (starting temperature 4300 to 4500 K) at 94 to 98 K/ps, with its pressure corrected to DFT's, to 45% of their starting temperature, and then to 300 K in a few ps. VASP, in r²SCAN+rVV10 without spin, then relaxed each glass's atoms and volume at 0 K. Springs kept the hot anions from pairing. So fast a quench leaves more disorder than a real glass has, and the composition may really crystallise or unmix.", "cells": 6, "density": {"method": "The volume that VASP's r²SCAN+rVV10 gave after the learned potential's quench.", "known_error": "It was 4% from the measured density (root mean square) in 45 oxide glasses and dense films.", "g_per_cm3": 7.51}, "thermal_conductivity": {"method": "Calculated by the harmonic theory of Allen and Feldman, in r²SCAN+rVV10 without spin, by our plane-wave PAW DFT code. That relaxed each cell's atoms again at its volume, to 0.003 eV/Å, and found its force constants by perturbation theory, at 500 eV and Γ. They were interpolated to 4×4×4 wavevectors, with the long-ranged forces of the Born charges. A mode's diffusivity sums its couplings to the others by the heat flux, and we gave that sum's delta function a Gaussian's standard deviation of 1.3 meV, which is four spacings of the lower half of the modes. The modes have Bose–Einstein statistics, and the structure is frozen at every temperature. Anharmonicity, the long free paths of sound waves, any electrons' heat and a film's interfaces are left out.", "known_error": "It usually reads low, and it failed its check on films. For about 55 bulk oxide glasses at room temperature, it gave a median 0.8 of the measured value, and 0.65 to 1.1 for eight in ten. About a quarter of those were measured as diffusivities, which we multiplied by our own heat capacities. For 19 oxide and nitride films the median was 0.8 too, but that range was 0.5 to 1.6, and it predicted the changes between one laboratory's films no better than assuming none. In–Zn and In–Ga–Zn oxides read 0.45 to 0.75, and no oxide of Hf or Zr could be checked. Other temperatures are nearly unchecked, and the cold values can be much lower still, as Si₃N₄'s was at 100 K.", "numerical_tests": "In tests on three to fourteen oxide cells each, other k-points, a higher cutoff or HSE06 moved the value at 300 K by under 2%. Twice the atoms moved Al₂O₃'s by 2%, and SiO₂'s by −1 ± 8%. VASP's force constants, with our own sum, agreed within 3% in two cells.", "at_300_k_w_per_m_k": 0.894, "its_standard_error_over_the_cells": 0.03, "by_cell_at_300_k_w_per_m_k": {"1": 0.963, "2": 0.867, "3": 0.854, "4": 0.994, "5": 0.858, "6": 0.825}, "thermal_diffusivity_at_300_k_mm2_per_s": 0.349, "by_temperature_w_per_m_k": {"100 K": 0.383, "150 K": 0.562, "200 K": 0.705, "250 K": 0.814, "300 K": 0.894, "400 K": 0.996, "500 K": 1.05, "600 K": 1.09}}, "minimum_thermal_conductivity": {"method": "Cahill and Pohl's formula, for comparison, with the speeds of sound from Voigt's averages of VASP's r²SCAN+rVV10 elastic constants. For those a learned potential proposed how the ions follow a strain.", "known_error": "For about 75 oxides and nitrides, the value at 300 K was a median 1.0 times the measured one, and 0.7 to 1.6 for eight in ten. Such cells' Young's moduli average about a fifth under the measured ones, so the speeds are probably a tenth low.", "longitudinal_and_transverse_speeds_km_per_s": [5.37, 2.82], "at_300_k_w_per_m_k": 1.0, "at_high_temperature_w_per_m_k": 1.2}, "thermodynamics": {"method": "Our harmonic sums over the same r²SCAN+rVV10 modes of our DFT code, at constant volume.", "known_error": "They weren't checked against measurements. They leave out anharmonicity, expansion, the glass transition and the configurational entropy.", "heat_capacity_j_per_g_k": {"100 K": 0.127, "150 K": 0.199, "200 K": 0.259, "250 K": 0.306, "300 K": 0.341, "400 K": 0.388, "500 K": 0.415, "600 K": 0.432}, "vibrational_entropy_at_300_k_j_per_k_and_mole_of_atoms": 17.6, "zero_point_energy_mev_per_atom": 75.9}, "vibrations": {"method": "Our sums over the same harmonic r²SCAN+rVV10 modes and Allen–Feldman diffusivities of our DFT code, with the cells pooled. A participation ratio is 1 where all atoms share a mode's energy equally.", "known_error": "They weren't checked against measurements. In four cells of various glasses, VASP's wavenumbers agreed within about 5 cm⁻¹ (root mean square). So small a cell describes the lowest band poorly, and overstates a localised mode's participation ratio.", "columns": ["per cent of the modes", "their mean diffusivity in mm²/s", "per cent of the conductivity at 300 K", "their mean participation ratio at Γ", "per cent of the infrared intensity at Γ, by the Born charges of every cell"], "by_wavenumber_per_cm": {"0 to 100": [7.5, 0.561, 16.7, 0.19, 0.9], "100 to 200": [15.6, 0.356, 21.4, 0.25, 4.5], "200 to 300": [13.9, 0.316, 15.6, 0.38, 12.4], "300 to 400": [14.1, 0.343, 15.5, 0.39, 19.7], "400 to 500": [13.9, 0.335, 12.8, 0.38, 21.0], "500 to 600": [12.6, 0.309, 9.1, 0.35, 17.5], "600 to 700": [9.1, 0.285, 4.9, 0.31, 11.4], "700 to 800": [7.6, 0.254, 2.9, 0.25, 6.9], "800 to 900": [4.8, 0.184, 1.0, 0.13, 4.6], "900 to 1000": [0.7, 0.077, 0.1, 0.04, 1.0], "1000 to 1100": [0.1, 0.02, 0.0, 0.02, 0.2]}}, "dielectric_response": {"method": "Perturbation theory in r²SCAN+rVV10 by our DFT code, on a shifted 2×2×2 mesh, with the ions' part from the harmonic modes at Γ. One soft mode can dominate that part in a cell, so these are medians over every cell.", "known_error": "These weren't themselves checked against measurements. In 356 oxide cells both constants were a median 2% above those of a method in VASP, whose static constant erred by about 25% against measured oxides. That one was 1.6 to 1.8 times too high for five of nine films with much La or Zr, and only 0.4 to 0.6 of the four highest measured constants, those of Nb₂O₅, SrTa₂O₆, LaLuO₃ and a bismuth borate.", "electronic_dielectric_constant": 3.84, "static_dielectric_constant": 16.7, "mean_born_charges_e": {"Al": 3.0, "Hf": 4.83, "O": -2.28}}, "run_times": ["r²SCAN+rVV10 relaxation, perturbation theory with a field and Allen–Feldman sums in our DFT code, 6 runs (98 atoms): 526 to 647 s each on 16 vCPUs (AMD EPYC)."]}